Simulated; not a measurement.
{"step": "CH3CCH* → CH3CC* + H*", "face": "C49-TiSi₂(021)", "about": "Part of a network of reactions for the thermal atomic layer deposition of TiSi2 on itself. The slab was cut from the crystal at rev-vdW-DF2's lattice (a = 3.537, b = 13.585, c = 3.572 Å), and is 8.6 Å thick, with its lowest 56% of atoms held and Si outermost. In rev-vdW-DF2 it had the lowest surface energy, by only 0.1%, of 34 endings of 9 low-index faces that aren't polar, each in its smallest cell, at chemical potentials midway between those of the film's equilibria with its two neighbouring solids. In rev-vdW-DF2's tests of this slab with Cl, CO and an adatom, a finer k-mesh than the energies' moved an energy of adsorption by up to 0.010 eV (0.7%), a wider cell (where the site was the same) by 0.01 eV (0.8%), and more held layers by 0.04 eV (3.3%), where the percentages are of those energies' mean size. By rev-vdW-DF2's static energies this ending would take up more Si even at the film's Si-poor limit, so a lone fragment here binds to a face that would probably be partly covered. The solid TiSi2 of a cycle's reactions is the usual form, against which this one's static energy is -0.015 eV an atom in rev-vdW-DF2. The film is taken to be this form of the crystal, though it may grow in another, or be amorphous.", "method": "Plane-wave PAW DFT in our DFT code. rev-vdW-DF2 made the structures and vibrations, from starts that learned potentials proposed, and r²SCAN+rVV10, optB88-vdW and RPBE are single points on those structures. optB88-vdW is close kin to rev-vdW-DF2, so their agreement shows little, and RPBE has no dispersion, so it binds large fragments too weakly. A star marks what is adsorbed. Each fragment is alone in its cell on a clean face, where a film that grows is crowded and rough. Energies are electronic, with no zero-point energy unless they say so. The slab is Ti30Si60, with its lowest 50 atoms held, in a cell of 1.36 nm² by 25 Å, with a dipole correction. Its k-mesh is 2×2 shifted for structures and 3×3 for energies, which are extrapolated from a Gaussian smearing of 0.2 eV. Each energy had a search for lower electronic states. rev-vdW-DF2's also tested for a magnet, and the other methods have spin only where it found one. Wavenumbers are with the slab held still, so by the reduced mass the stretch of a bond to one of its atoms is too low, by up to about half where that atom is much the lighter. Reactants and products are each at their lowest found, and apart, from runs that aren't among those timed here. Free molecules and solids were relaxed in rev-vdW-DF2 too, in cells and meshes of their own, and each method has one cutoff for them and the slab. Atoms count as bonded within 1.22 times the sum of their covalent radii plus 0.1 Å, and hollows of different stacking aren't told apart.", "search": "The learned potential PET-MAD began 18 scans and 40 guesses with the bonds half made, and refined the lowest, which it also tried at 24 other places. Another learned potential climbed from 32 copies of the lowest tops. DFT tried 1 of the lowest paths, and a lower one may exist. Moves between sites and conformers are taken to be faster than the step. One calculator jumped between all these structures, which is the likely cause of any warning on its trajectory's energy.", "known_errors": ["Against 15 barriers of small molecules on Ru, Rh, Ir and NiAl, derived from measurements (three are those of functionals that match molecular beams, one of them RPBE), the mean absolute error was 0.41 eV (46% of the mean size) in rev-vdW-DF2, 0.50 (55%) in r²SCAN+rVV10, 0.35 (39%) in optB88-vdW and 0.16 (18%) in RPBE. On average rev-vdW-DF2 put the 7 from the gas 0.56 eV (77%) too low, the 5 splittings on the surface 0.29 eV (31%) too low and the 3 recombinations 0.28 eV (22%) too high. In rev-vdW-DF2, 29 differences between them of over 0.2 eV (0.87 on average) were 58% off, and 86% had the right sign. So rev-vdW-DF2 missed our pass mark (0.2 eV and 25%, with differences under 50% off and 85% right in sign). RPBE met it. Trends between faces are barely tested. No measured case had a halogen, a precursor or a large ligand, or was on Mo or a silicide.", "A random 162 steps were searched again on PET-MAD alone, about three times as hard and from another seed. In rev-vdW-DF2 its top was over 0.1 eV lower (about 14% of a typical barrier) in 24, and that much higher in 11. Only 10 of the lower ones were converged saddles that lead to the products, and those were at most 0.5 eV lower.", "As a test of the program alone, VASP made r²SCAN+rVV10 single points on the same structures for 1099 steps of smaller fragments without spin. Its barriers differed from our DFT code's by a mean 0.004 eV (0.6% of their mean size), and by at most 0.03."], "outcome": "The top is a saddle that was converged on DFT's forces, with a negative curvature along its mode. DFT relaxations from its two sides gave the structures before and after it. Those could stop at 0.05 eV/Å, so either may be a shelf and no true minimum.", "top_above_the_reactants_eV": {"rev-vdW-DF2": 0.46, "r²SCAN+rVV10": 0.57, "optB88-vdW": 0.52, "RPBE": 0.63, "range": "0.17 eV, 31% of their mean size (0.11 eV without RPBE)"}, "top_above_the_free_molecule_eV": {"rev-vdW-DF2": -1.78, "r²SCAN+rVV10": -1.86, "optB88-vdW": -1.66, "RPBE": -0.77, "range": "1.09 eV, 72% of their mean size (0.20 eV without RPBE)", "signs": "agree"}, "reaction_energy_eV": {"rev-vdW-DF2": 0.02, "r²SCAN+rVV10": 0.08, "optB88-vdW": 0.04, "RPBE": 0.19, "range": "0.17 eV, of values near zero (0.06 eV without RPBE)", "signs": "too near zero to tell"}, "rates": {"about": "By transition-state theory, at kT/h over the highest in free energy of the top and the two sides, with no tunnelling, diffusion or count of equivalent paths. Where two fragments meet, a constant is per site, and is to be multiplied by both coverages. The adsorbate's atoms vibrate harmonically on a rigid slab, with imaginary modes and those under 50 cm⁻¹ raised to that, which understates the entropy of what is loosely bound.", "°C": [200, 300, 400], "forward": {"rev-vdW-DF2_zero_point_change_to_the_top_eV": -0.17, "rev-vdW-DF2_prefactor_over_the_top_at_300_°C_per_s": "7.8e+12", "log10_rate_constant_per_s": {"rev-vdW-DF2": [9.8, 10.4, 10.8], "r²SCAN+rVV10": [8.6, 9.4, 10.0], "optB88-vdW": [9.1, 9.9, 10.4], "RPBE": [7.9, 8.8, 9.5], "range": [1.9, 1.6, 1.3], "range_without_RPBE": [1.2, 1.0, 0.8]}}, "backward": {"rev-vdW-DF2_zero_point_change_to_the_top_eV": -0.03, "rev-vdW-DF2_prefactor_over_the_top_at_300_°C_per_s": "5.2e+12", "log10_rate_constant_per_s": {"rev-vdW-DF2": [8.4, 9.1, 9.7], "r²SCAN+rVV10": [7.8, 8.7, 9.3], "optB88-vdW": [7.9, 8.8, 9.4], "RPBE": [8.2, 9.0, 9.6], "range": [0.6, 0.4, 0.4], "range_without_RPBE": [0.6, 0.4, 0.4]}}, "from_the_gas": {"about": "Of an ideal gas that is trapped at every collision, and then either leaves or takes this step, on 15 sites a nm².", "collisions_per_site_and_s_at_10_Pa": [13000.0, 12000.0, 11000.0], "log10_chance_per_collision": {"rev-vdW-DF2": [0.0, 0.0, 0.0], "r²SCAN+rVV10": [0.0, 0.0, 0.0], "optB88-vdW": [0.0, 0.0, 0.0], "RPBE": [0.0, 0.0, 0.0], "range": [0.0, 0.0, 0.0], "range_without_RPBE": [0.0, 0.0, 0.0]}}}, "in_rev-vdW-DF2": {"apart": {"CH3CCH*": "C to 1 Si and 1 Ti (×2)", "CH3CC*": "C to 1 Si and 2 Ti; C to 1 Si and 1 Ti", "H*": "H to 1 Si"}, "along_the_path": {"before": {"eV_against_the_top_on_the_structures_mesh": -0.24, "parting_C1–H2_Å": 1.15, "bonded": "C to 1 Si and 2 Ti; H to 1 Ti; C to 1 Si and 1 Ti"}, "top": {"eV_against_the_top_on_the_structures_mesh": 0.0, "parting_C1–H2_Å": 1.54, "bonded": "C to 1 Si and 2 Ti; H to 1 Si and 1 Ti; C to 1 Si and 1 Ti"}, "after": {"eV_against_the_top_on_the_structures_mesh": -0.33, "parting_C1–H2_Å": 2.51, "bonded": "C to 1 Si and 2 Ti; H to 1 Si; C to 1 Si and 1 Ti"}}, "at_the_top": {"bonds_to_the_slab_Å": {"C1–Si(s)": [1.89], "C1–Ti(s)": [2.24, 2.29], "H2–Si(s)": [1.82], "H2–Ti(s)": [1.88], "C3–Si(s)": [1.93], "C3–Ti(s)": [2.28]}, "own_bonds_Å": {"C1–C3": 1.42, "C3–C4": 1.51, "C4–H5": 1.1, "C4–H6": 1.1, "C4–H7": 1.1}, "bader_charge_e": -2.05, "bader_charges_e": {"C1": -1.13, "H2": -0.21, "C3": -0.78, "C4": 0.04, "H5": 0.01, "H6": 0.01, "H7": 0.01}, "work_function_eV": {"clean": 4.95, "with_it": 4.7}, "d_band_centre_of_the_bonded_atoms_when_clean_eV": 1.01, "largest_move_of_a_slab_atom_Å": 0.2, "wavenumbers_cm-1": "968i 137 173 223 279 369 423 533 585 847 925 978 1049 1242 1347 1349 1412 1425 2906 2960 2996", "structure_Å": "C1 0.00 0.00 0.42; H2 -1.54 0.04 0.38; C3 0.26 -1.34 0.82; C4 0.94 -1.68 2.13; H5 1.66 -0.89 2.41; H6 0.18 -1.73 2.94; H7 1.46 -2.64 2.09; Ti(s) -1.26 1.23 -1.05; Ti(s) 1.33 -0.91 -1.15; Si(s) 1.14 1.49 0.20; Si(s) -3.03 -0.64 -0.41; Si(s) -0.41 -2.77 -0.29"}}, "notes": ["No barrier was sought between the gas and its adsorbed state."], "run_times": ["a search for a fragment's poses with the learned potential PET-MAD (97 atoms): 430 s on 16 vCPUs (AMD EPYC).", "a search for a step's saddles with the learned potential PET-MAD (97 atoms): 544 s on 16 vCPUs (Intel Xeon).", "rev-vdW-DF2 search for a saddle and its ends in our DFT code, with the learned potential PET-MAD choosing the steps (97 atoms): 249 s on 16 vCPUs (AMD EPYC).", "rev-vdW-DF2 relaxation of a slab in our DFT code (90 atoms): 52 s on 16 vCPUs (Intel Xeon).", "rev-vdW-DF2 single point on a slab in our DFT code, with a search for lower electronic states, 3 runs (90 to 97 atoms): 31 to 363 s each on 16 vCPUs (AMD EPYC, Intel Xeon).", "r²SCAN+rVV10 single point on a slab in our DFT code, with a search for lower electronic states, 2 runs (90 to 97 atoms): 119 to 404 s each on 16 vCPUs (AMD EPYC, Intel Xeon).", "optB88-vdW single point on a slab in our DFT code, with a search for lower electronic states, 2 runs (90 to 97 atoms): 33 to 302 s each on 16 vCPUs (AMD EPYC, Intel Xeon).", "RPBE single point on a slab in our DFT code, with a search for lower electronic states, 2 runs (90 to 97 atoms): 42 to 44 s each on 16 vCPUs (AMD EPYC).", "searches for saddles and their ends with a learned potential, and not DFT (97 atoms): 24 s on one shared H100.", "rev-vdW-DF2 force constants of an adsorbate by finite differences in our DFT code, 2 runs (97 atoms): 375 to 474 s each on 16 vCPUs (AMD EPYC, Intel Xeon)."]}